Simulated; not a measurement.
{"formula": "FePdPt2", "space_group": "R3m", "property": "relaxed structure and formation energy", "method": {"name": "r²SCAN", "program": "our DFT code", "known_error": "On magnetic metals in our tests, it missed measured formation enthalpies by 0.08 eV per atom and volumes by 2% on average. Its competing phases and elements may have used any of our builds. Put on one zero, their energies agreed within 0.13 meV per atom in nine of ten, but about one magnetic run in fifty ended in another state."}, "notes": ["A learned potential took the relaxation's first steps, and DFT finished it. No distortion of lower symmetry was looked for, except any that an order of spins or orbitals brings, so the crystal may be unstable against one.", "The values with spin–orbit coupling rest on a further run, with no atom moved and the spins started along c. All the others leave it out. In our tests on six compounds, our DFT code and VASP differed by 0.01 eV per atom on average in the coupling's effect on the formation energy.", "The hull is built from a list of measured and predicted phases of these elements, in the same method. Most of those were relaxed by a learned potential and then loosely by DFT, which in a few left the potential's cell as it was.", "In our tests the cohesive energies of 22 transition metals missed by 0.4 eV per atom on average, and a compound carries its elements' errors in proportion.", "The states at the Fermi level are averaged over about 0.1 eV.", "A label such as Pt1 counts that element's sites, in the structure's order.", "The formation energy is relative to ferromagnetic bcc Fe, fcc Pd (ferromagnetic in r²SCAN, unlike the real metal; the moments lower that metal by about 10 meV per Pd atom) and fcc Pt.", "r²SCAN puts the magnetic metals Cr, Fe and Co too low in energy beside many of their compounds, so one that has been made can seem unstable, most of all where that element is among its competing phases. In our tests, the formation energies of CoSb, Co₂P, Zr₂Co, HfCo₂, FeGe, FeSi and Cr₃Si lay about 0.1 to 0.2 eV per atom above measured ones, but those of Pt's alloys with Cr or Fe (CrPt₃, FePt, FePt₃ and Fe₃Pt) lay about as far below.", "r²SCAN can give a metal moments that are too large, or that the real one lacks, and can choose the wrong order."], "values": {"formation_energy_eV_per_atom": -0.191, "energy_above_hull_meV_per_atom": 70, "cohesive_energy_eV_per_atom": 5.22, "band_gap_eV": 0.0, "states_at_fermi_level_per_eV_per_atom": 0.78, "unenhanced_sommerfeld_coefficient_mJ_per_K2_per_mol_of_atoms": 1.84, "density_g_per_cm3": 15.71, "volume_Å3_per_atom": 14.6, "magnetic_order": "ferromagnetic", "kind_of_order_is_decided_in_this_method": true, "net_moment_μB_per_formula_unit": 4.18, "formation_energy_with_spin_orbit_eV_per_atom": -0.181, "band_gap_with_spin_orbit_eV": 0.0, "states_at_fermi_level_with_spin_orbit_per_eV_per_atom": 0.77, "dimensions_of_bonding": 3, "is_polar": true, "nearest_neighbours_Å": {"Fe–Pt": 2.62, "Pd–Pd": 2.75}, "neighbours": {"Fe": "6 Pt at 2.62 Å and 6 Fe at 2.75 Å [cuboctahedron]", "Pd": "6 Pd at 2.75 Å and 6 Pt at 2.85 Å [anticuboctahedron]", "Pt1": "3 Fe at 2.62 Å, 6 Pt at 2.75 Å and 3 Pd at 2.85 Å [anticuboctahedron]", "Pt2": "3 Fe at 2.62 Å, 6 Pt at 2.75 Å and 3 Pd at 2.85 Å [cuboctahedron]"}, "lowest_mixture_of_other_formulas": [{"formula": "FePt3", "space_group": "Pm-3m", "share_of_atoms": 0.643, "formation_energy_eV_per_atom": -0.297, "structure_is_from": "the Materials Project"}, {"formula": "Fe2Pd7", "space_group": "Fmmm", "share_of_atoms": 0.321, "formation_energy_eV_per_atom": -0.157, "structure_is_by_analogy": true}, {"formula": "FePt", "space_group": "P4/mmm", "share_of_atoms": 0.036, "formation_energy_eV_per_atom": -0.341, "structure_is_from": "the Materials Project"}], "energy_above_that_mixture_meV_per_atom": 63}, "structure": {"cell": {"a": 2.752, "c": 26.713}, "sites": [["Fe", "3a", 0, 0, 0], ["Pd", "3a", 0, 0, 0.1667], ["Pt", "3a", 0, 0, 0.4113], ["Pt", "3a", 0, 0, 0.5887]], "relaxed_in": "r²SCAN", "before_relaxation": {"source": "a calculated one from the Alexandria database", "space_group": "R3m", "cell": {"a": 2.763, "c": 27.027}, "sites": [["Fe", "3a", 0, 0, 0], ["Pd", "3a", 0, 0, 0.1667], ["Pt", "3a", 0, 0, 0.4114], ["Pt", "3a", 0, 0, 0.5885]]}}, "notes_on_the_results": {"notes": ["The crystal lies 70 meV per atom above another structure of this formula, one built by analogy with a form of FeNiPt₂, in space group P4/mmm. That structure has a formation energy of −0.261 eV per atom and 14.5 Å³ per atom, and is listed with 4 atoms in its primitive cell. On its own mesh of k-points, that structure's gap is zero in r²SCAN."]}, "run_times": {"relaxation_and_ground_state": ["The learned potential PET-OMat, first guess at the structure, which DFT may not use (4 atoms): 12 s on 4 vCPUs (AMD EPYC).", "Our DFT code, r²SCAN single point, 9 runs: from 4 s (4 atoms, 675 k-points, light settings) to 33 s (4 atoms, 1,600 k-points, spin-polarised, light settings) on 4 vCPUs, summing to 2.4 min.", "Our DFT code, r²SCAN single point, 9 runs (spin-polarised): from 15 s (8 atoms, 392 k-points, light settings) to 1.8 min (16 atoms, 480 k-points) on 16 vCPUs (Intel Xeon), summing to 7.2 min.", "Our DFT code, r²SCAN relaxation (4 atoms, 784 k-points, spin-polarised, 4 steps): 14 s on 4 vCPUs (AMD EPYC).", "Our DFT code, r²SCAN relaxation, 4 runs (spin-polarised): from 31 s (8 atoms, 320 k-points, 5 steps) to 2.8 min (16 atoms, 180 k-points, 7 steps) on 16 vCPUs (Intel Xeon), summing to 5.3 min.", "Our DFT code, r²SCAN single point with band energies (4 atoms, 3,456 k-points, bands at 338 k-points, spin-polarised): 33 s on 16 vCPUs (Intel Xeon).", "Our DFT code, r²SCAN single point with density of states (4 atoms, 2,646 k-points, spin-polarised): 23 s on 16 vCPUs (Intel Xeon).", "Our DFT code, r²SCAN+SOC single point with density of states (4 atoms, 2,646 k-points): 55 s on 16 vCPUs (Intel Xeon).", "Together these used 4.0 vCPU-hours."]}}